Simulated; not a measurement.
{"subject": "a clean grain boundary", "material": "Al (fcc)", "boundary": "Σ83 (735)[11-2] symmetric tilt boundary", "method": "Plane-wave PAW DFT in our DFT code, at 0 K, without vibrations or spin–orbit coupling. The cell is a periodic bicrystal of 60 atoms, with two equivalent boundaries about 14 Å apart. r²SCAN relaxed its atoms (to 0.01 eV/Å, from a shaken start in place of the program's test for saddles) and its third vector, with the other two held at r²SCAN's bulk lattice. The boundary's energy is the bicrystal's excess over the perfect crystal, on the same k-points in the plane. The work of separation is the energy to part one boundary into two faces in the same repeat, so it has no plastic work and no larger reconstruction. The faces are as the cut leaves them, and may keep part of the boundary. r²SCAN relaxed the faces on a coarser mesh, and their energy is on the bicrystal's. The values in PBEsol and RPBE are single points on r²SCAN's structures, scaled evenly to each method's own bulk volume. The bicrystal's mesh has 294 k-points, a Gaussian smearing of 0.15 eV is extrapolated to none, and the smooth cutoff's middle is 450 eV in r²SCAN, 450 eV in PBEsol and 450 eV in RPBE. The search for lower electronic states was on for these energies.", "search": "Potentials only proposed the structures. 1,447 trials, many with annealing, varied the grains' slide and the boundary's number of atoms, in repeats of up to 2 coincidence cells. Most ran on the learned potential NEP89, and the learned potential PET-MAD ranked the best. The first two searches, which were independent, ended on the same energy. r²SCAN relaxed 6 candidates, and this is the lowest that ended soundly, or the simplest within 0.003 J/m² plus 0.7% of it. The cut is the weakest that the potential found among 39 flat and wavy ones.", "lab_check": "This sort missed its lab check, of clean boundaries in metals. The median of three of our higher-energy boundaries stood for a polycrystal. The energies were measured hot, and ours are at 0 K. Works of separation are unchecked.", "our_tests": "These are of samples from all our crystals. Of 62 boundaries searched again, about three times as long and from other seeds, 4 fell by 3 to 5% in energy and no other by over 1%. In 30, grains 1.7 times as thick changed the energy by 1.3% on average (at most 6.5%), and the excess volume by 0.03 Å (10% of its mean). Relaxing 13 again, with no symmetry and the program's own tolerances and test for saddles, left 12 within 0.5%, while one grain of the other transformed. On six, VASP's r²SCAN was within 3% of our DFT code's in the work of separation, and in the energy within 4%, or 0.003 J/m² for a twin of 0.02.", "geometry": {"relation": "The upper grain is the lower one turned by 180° about the boundary's normal.", "disorientation_deg": 42.7, "lower_grain's_directions": {"x": "[11-2]", "y": "[-11 19 4]"}, "r²SCAN_lattice_constants_A": [3.995, 3.995, 3.995], "in_series": ["symmetric tilt about [11-2], at 143.8° (the tilt angle, which is 0° on (1-10))"]}, "boundary_energy_J_m2": {"r²SCAN": 0.665, "PBEsol": 0.578, "RPBE": 0.507}, "work_of_separation_J_m2": {"r²SCAN": 1.51, "PBEsol": 1.68, "RPBE": 1.25}, "agreement": "The methods agree on the sign of the boundary's energy, and span 24% of r²SCAN's value. The methods agree on the sign of the work of separation, and span 28% of r²SCAN's value.", "r²SCAN_plain_faces": {"about": "r²SCAN relaxed the perfect crystal's slab, 14 Å thick or more and in its smallest repeat, at the flat cut on this plane that the potential found weakest. Where the grains' planes differ, it's the mean of their two slabs. The work to those faces is the work of that cleaving less the boundary's energy.", "work_of_cleaving_the_perfect_crystal_J_m2": 2.14, "work_of_separation_to_those_faces_J_m2": 1.47}, "r²SCAN_form": {"about": "A bond joins atoms within 3.41 Å. An atom is disturbed if its nearest shells, of twelve or more atoms, lie, as a root mean square, over a tenth of the shortest bond from their places in either grain. A hole's radius is the distance from its middle to the nearest nucleus. Counts are for one boundary.", "excess_volume_A3_per_A2": 0.46, "repeat_in_coincidence_cells": 1, "repeat's_area_A2": 36.3, "the_boundary's_plane_is": "no mirror or glide plane", "disturbed_atoms_per_nm2": 33.0, "net_bonds_missing_per_nm2": 19.3, "bonds_cut_in_separation_per_nm2": 33.0, "shortest_distances_A": {"bicrystal": {"Al–Al": 2.56}, "bulk": {"Al–Al": 2.82}}, "roomiest_hole's_radius_A": {"bicrystal": 2.26, "bulk": 2.0}}, "r²SCAN_sites": {"about": "The 12 most disturbed of the boundary's unlike sites, and then the bulk's.", "columns": ["element", "height_over_the_boundary_A", "in_each_repeat", "bonds", "shortest_bond_A", "mean_bond_A", "voronoi_volume_A3"], "rows": [["Al", 0.87, 1, 10, 2.56, 2.8, 16.7], ["Al", -0.35, 1, 9, 2.63, 2.74, 16.7], ["Al", 0.99, 1, 11, 2.78, 2.88, 18.0], ["Al", -0.4, 1, 12, 2.73, 2.93, 17.9], ["Al", -1.67, 1, 10, 2.56, 2.79, 16.9], ["Al", -0.8, 1, 12, 2.81, 2.95, 18.6], ["Al", -1.91, 1, 11, 2.73, 2.83, 17.0], ["Al", 1.56, 1, 11, 2.7, 2.85, 17.5], ["Al", -2.38, 1, 11, 2.71, 2.82, 16.9], ["Al", 2.08, 1, 11, 2.63, 2.82, 16.6], ["Al", 2.92, 1, 11, 2.68, 2.82, 16.7], ["Al", 2.38, 1, 11, 2.71, 2.84, 17.1], ["Al", "bulk", null, 12, 2.82, 2.82, 15.9]]}, "r²SCAN_other_forms": [{"repeat_in_coincidence_cells": 2, "boundary_energy_J_m2": 0.712, "excess_volume_A3_per_A2": 0.46}], "r²SCAN_structure": {"about": "The relaxed bicrystal, in Cartesian Å. One boundary lies at z = 13.61, and the other at about 0.", "cell": [[4.892, 0.0, 0.0], [-0.815, 7.429, 0.0], [0.0, 0.0, 27.221]], "atoms": ["Al 1.28 6.49 0.87", "Al 3.70 5.12 0.99", "Al 1.26 3.78 1.56", "Al 3.59 2.40 2.08", "Al 1.16 1.11 2.38", "Al 2.87 7.18 2.92", "Al 0.37 5.83 3.35", "Al 2.84 4.50 3.76", "Al 0.39 3.16 4.20", "Al 2.82 1.80 4.66", "Al 0.39 0.48 5.09", "Al 2.02 6.55 5.53", "Al -0.43 5.21 5.97", "Al 2.01 3.88 6.40", "Al 4.46 2.54 6.84", "Al 2.01 1.19 7.28", "Al 3.64 7.27 7.73", "Al 1.20 5.94 8.17", "Al 3.64 4.60 8.61", "Al 1.19 3.25 9.04", "Al 3.65 1.91 9.43", "Al 1.18 0.55 9.91", "Al 2.85 6.64 10.42", "Al 0.41 5.35 10.80", "Al 2.79 3.96 11.23", "Al 0.38 2.62 11.70", "Al 2.80 1.29 11.94", "Al 0.34 0.04 12.82", "Al 1.99 5.93 13.21", "Al -0.47 4.69 13.27", "Al 2.80 0.94 14.48", "Al 0.38 2.31 14.60", "Al 2.82 3.64 15.17", "Al 0.48 5.03 15.69", "Al 2.92 6.32 15.99", "Al 1.21 0.25 16.53", "Al 3.70 1.60 16.96", "Al 1.23 2.93 17.37", "Al 3.69 4.27 17.81", "Al 1.26 5.63 18.27", "Al 3.69 6.95 18.70", "Al 2.06 0.87 19.14", "Al 4.51 2.22 19.58", "Al 2.06 3.55 20.01", "Al -0.38 4.89 20.45", "Al 2.07 6.24 20.89", "Al 0.44 0.16 21.34", "Al 2.87 1.49 21.78", "Al 0.43 2.83 22.22", "Al 2.89 4.18 22.65", "Al 0.42 5.52 23.05", "Al 2.90 6.88 23.53", "Al 1.22 0.79 24.03", "Al 3.67 2.08 24.41", "Al 1.28 3.47 24.84", "Al 3.70 4.80 25.31", "Al 1.28 6.14 25.55", "Al 3.74 7.38 26.43", "Al 2.09 1.50 26.82", "Al 4.55 2.74 26.88"]}, "run_times": ["search for the boundary's low forms, on the learned potential NEP89 (in LAMMPS) and the learned potential PET-MAD, 2 runs: 274 to 418 s each on 16 vCPUs (AMD EPYC, Intel Xeon).", "r²SCAN relaxation of the bulk, in our DFT code (1 atoms): 8 s on 16 vCPUs (AMD EPYC).", "r²SCAN relaxation of one form of the boundary, with single points of it and of the perfect crystal, in our DFT code, 6 runs (60 to 126 atoms): 137 to 809 s each on 16 vCPUs (AMD EPYC, Intel Xeon).", "r²SCAN single points of the bicrystal and the perfect crystal, in our DFT code (60 atoms): 338 s on 16 vCPUs (AMD EPYC).", "search for the weakest cut, on the learned potential PET-MAD (60 atoms): 51 s on 16 vCPUs (Intel Xeon).", "r²SCAN relaxation and single point of the cleaved cell, in our DFT code, 2 runs (32 to 60 atoms): 159 to 173 s each on 16 vCPUs (AMD EPYC, Intel Xeon).", "PBEsol relaxation of the bulk, in our DFT code (1 atoms): 8 s on 16 vCPUs (AMD EPYC).", "PBEsol single points of the bicrystal and the perfect crystal, in our DFT code, in which at least one calculation stopped for want of memory: 621 s on 16 vCPUs (Intel Xeon).", "PBEsol single points of the bicrystal and the perfect crystal, in our DFT code (60 atoms): 337 s on 32 vCPUs (Intel Xeon).", "PBEsol single point of the cleaved cell, in our DFT code (60 atoms): 106 s on 16 vCPUs (AMD EPYC).", "RPBE relaxation of the bulk, in our DFT code (1 atoms): 9 s on 16 vCPUs (AMD EPYC).", "RPBE single points of the bicrystal and the perfect crystal, in our DFT code (60 atoms): 240 s on 16 vCPUs (AMD EPYC).", "RPBE single point of the cleaved cell, in our DFT code (60 atoms): 388 s on 16 vCPUs (Intel Xeon).", "r²SCAN single points of the bicrystal and the perfect crystal, in our DFT code (126 atoms): 390 s on 32 vCPUs (Intel Xeon).", "search for the perfect crystal's weakest flat cut, on the learned potential PET-MAD (32 atoms): 20 s on 8 vCPUs (AMD EPYC)."]}